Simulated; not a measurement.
{"formula": "Cs2Rb2ZnBi2", "space_group": "R-3m", "property": "band gap", "method": {"name": "HSE06, without phonons or spin–orbit coupling, but for the values that name the coupling", "program": "dft", "known_error": "In our tests on 56 compounds of Tl, Pb or Bi, HSE06 without spin–orbit coupling missed the measured gap by 0.5 eV on average, and was usually too wide."}, "notes": ["The change that spin–orbit coupling makes to the gap is from HSE06 made self-consistent with it.", "In our tests on 16 gaps under 4 eV, HSE06 with the coupling was 0.2 eV narrower than measured on average, and it can be 1 eV narrower in an ionic crystal.", "Coordinates of k are in the reciprocal axes of the conventional cell.", "The remaining notes are on the crystal's structure and ground state.", "The ground state's two gaps alone don't show whether spin–orbit coupling has inverted the bands."], "caution": "Some of these results are doubtful; see the notes after them.", "values": {"band_gap_eV": 0.95, "gap_type": "indirect", "valence_top_at": "zone-boundary point k = (0.5, 0, 0.5)", "conduction_bottom_at": "Γ", "least_direct_gap_eV": 1.09, "least_direct_gap_at": "Γ", "band_gap_with_spin_orbit_eV": 0.59, "gap_type_with_spin_orbit": "direct, or nearly so", "least_direct_gap_with_spin_orbit_eV": 0.59}, "structure": {"cell": {"a": 6.329, "c": 31.118}, "sites": [["Cs", "6c", 0, 0, 0.2062], ["Rb", "6c", 0, 0, 0.3724], ["Zn", "3a", 0, 0, 0], ["Bi", "6c", 0, 0, 0.0817]], "relaxed_in": "r²SCAN+rVV10", "starting_structure": "a calculated one from the Open Quantum Materials Database"}, "ground_state": {"method": "r²SCAN+rVV10", "program": "dft", "energy_above_hull_meV_per_atom": 16, "band_gap_eV": 0.71, "band_gap_with_spin_orbit_eV": 0.43, "magnetic_order": "none"}, "notes_on_the_results": {"notes": ["In so narrow a gap the coupling may have inverted the bands, which this calculation doesn't check."]}, "run_times": {"this_property": ["HSE06 single point with band energies, 2 runs (7 atoms, bands at 3 k-points): 17 s (25 k-points) and 18 s (49 k-points) on 16 vCPUs (AMD EPYC).", "HSE06 single point (7 atoms, 32 k-points): 11 s on 16 vCPUs (AMD EPYC).", "HSE06+SOC single point (7 atoms, 32 k-points): 30 s on 16 vCPUs (AMD EPYC).", "Together these used 20 vCPU-minutes."]}}